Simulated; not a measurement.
{"formula": "NaLuBeSe3", "space_group": "Cmcm", "property": "spin–orbit splittings at the band edges", "method": {"name": "r²SCAN with spin–orbit coupling", "program": "dft", "known_error": "In our tests on 11 semiconductors with no atom heavier than tellurium, r²SCAN's split-off energies were typically 5% under the measured ones (in Carrier and Wei, arXiv:cond-mat/0403409), while its gaps are usually too narrow, and its spin splittings have had only one test against measurement (Sakano et al., arXiv:1205.3005)."}, "notes": ["The bands, and so the gap, were made self-consistent with spin–orbit coupling, with no atom moved.", "The crystal has an inversion, which with time reversal keeps every level twofold, so no band's spins are split.", "Coordinates of k are in the reciprocal axes of the conventional cell.", "The remaining notes are on the crystal's structure and ground state.", "The gap in r²SCAN is typically 20 to 30% too narrow, by our tests."], "structure": {"cell": {"a": 3.889, "b": 13.394, "c": 10.639}, "sites": [["Na", "4c", 0, 0.2479, 0.25], ["Lu", "4a", 0, 0, 0], ["Be", "4c", 0, 0.535, 0.25], ["Se", "4c", 0, 0.93, 0.25], ["Se", "8f", 0, 0.3681, 0.5804]], "relaxed_in": "r²SCAN", "starting_structure": "a calculated one from the Open Quantum Materials Database"}, "values": {"r²SCAN_gap_without_the_coupling_eV": 2.52, "r²SCAN_gap_with_the_coupling_eV": 2.42, "valence_top_at": "Γ", "conduction_bottom_at": "zone-boundary point k = (0, 1, 0)", "valence_spin_splitting_meV": 0, "valence_spin_splitting_coefficient_α_eV_Å": 0, "conduction_spin_splitting_meV": 0, "conduction_spin_splitting_coefficient_α_eV_Å": 0}, "ground_state": {"method": "r²SCAN", "program": "dft", "energy_above_hull_meV_per_atom": 79, "magnetic_order": "none"}, "notes_on_the_results": {"notes": ["Without the coupling, neither edge is a threefold level that lies clear of the other bands, so no split-off energy is given."]}, "run_times": {"this_property": ["r²SCAN+SOC single point with band energies (12 atoms, 48 k-points, with a search for the band edges over many further k-points): 26 s on 16 vCPUs (Intel Xeon)."]}}